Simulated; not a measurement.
{"formula": "TiPtZnAl", "space_group": "F-43m", "property": "Bader charges", "method": {"name": "r²SCAN, with Bader's analysis of the density", "program": "our DFT code", "known_error": "In our tests on over 100 crystals, our DFT code's and VASP's mean charges of an element differed by 0.01 e in the median, and by about 0.3 e at most, in perchlorates, where our DFT code's match a calculation with all the electrons."}, "notes": ["A Bader charge is not an oxidation state: in a salt it's usually smaller, and in an alloy it also counts how the atoms share the space.", "Our own script averages the atoms' charges, and gives any maximum of the density on a bond between two like atoms of a non-metal or metalloid to those atoms.", "Electrons between the atoms, as in an electride, count as an atom's unless the density has a maximum there.", "The values leave out spin–orbit coupling."], "values": {"mean_charges_e": {"Ti": 1.43, "Pt": -2.66, "Zn": -0.44, "Al": 1.66}, "mean_basin_volumes_Å3": {"Ti": 9.9, "Pt": 26.9, "Zn": 15.3, "Al": 7.5}}, "structure": {"cell": {"a": 6.201}, "sites": [["Ti", "4a", 0, 0, 0], ["Pt", "4c", 0.25, 0.25, 0.25], ["Zn", "4d", 0.75, 0.75, 0.75], ["Al", "4b", 0.5, 0.5, 0.5]], "relaxed_in": "r²SCAN", "starting_structure": "a calculated one from the Alexandria database"}, "ground_state": {"method": "r²SCAN", "program": "our DFT code", "energy_above_hull_meV_per_atom": 80, "magnetic_order": "none"}, "run_times": {"this_property": ["Our DFT code, r²SCAN single point with Bader charges (4 atoms, 15×15×15 k-mesh): 21 s on 4 vCPUs (Intel Xeon)."]}}